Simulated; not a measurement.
{"formula": "Hf4VBi2", "space_group": "I4/mcm", "property": "relaxed structure and formation energy", "method": {"name": "r²SCAN", "program": "our DFT code", "known_error": "On compounds other than oxides and halides in our tests, it missed measured formation enthalpies by 0.06 eV per atom and volumes by 1.6% on average. Its competing phases and elements may have used any of our builds. Put on one zero, their energies agreed within 0.13 meV per atom in nine of ten, but about one magnetic run in fifty ended in another state."}, "notes": ["A learned potential took the relaxation's first steps, and DFT finished it. No distortion of lower symmetry was looked for, except any that an order of spins or orbitals brings, so the crystal may be unstable against one.", "The hull is built from a list of measured and predicted phases of these elements, in the same method. Most of those were relaxed by a learned potential and then loosely by DFT, which in a few left the potential's cell as it was.", "In our tests the cohesive energies of 22 transition metals missed by 0.4 eV per atom on average, and a compound carries its elements' errors in proportion.", "Without spin–orbit coupling, which lowers free atoms of Tl, Pb, Bi and Po, the cohesive energy is too high.", "The states at the Fermi level are averaged over about 0.1 eV.", "The formation energy is relative to hcp Hf, bcc V and rhombohedral Bi.", "Our list of phases has no other structure of this formula, so none was compared."], "structure": {"cell": {"a": 11.05, "c": 5.454}, "sites": [["Hf", "16k", 0.0813, 0.1954, 0], ["V", "4a", 0, 0, 0.25], ["Bi", "8h", 0.1401, 0.6401, 0]], "relaxed_in": "r²SCAN", "before_relaxation": {"source": "a guess, made by putting other elements into another crystal's structure, and relaxing or resizing it with learned potentials", "space_group": "I4/mcm", "cell": {"a": 11.019, "c": 5.383}, "sites": [["Hf", "16k", 0.0826, 0.1952, 0], ["V", "4a", 0, 0, 0.25], ["Bi", "8h", 0.1376, 0.6376, 0]]}}, "values": {"formation_energy_eV_per_atom": -0.267, "energy_above_hull_meV_per_atom": 0, "cohesive_energy_eV_per_atom": 5.22, "band_gap_eV": 0.0, "states_at_fermi_level_per_eV_per_atom": 0.73, "unenhanced_sommerfeld_coefficient_mJ_per_K2_per_mol_of_atoms": 1.73, "density_g_per_cm3": 11.8, "volume_Å3_per_atom": 23.78, "magnetic_order": "none", "formation_energy_with_spin_orbit_eV_per_atom": -0.251, "band_gap_with_spin_orbit_eV": 0.0, "states_at_fermi_level_with_spin_orbit_per_eV_per_atom": 0.7, "dimensions_of_bonding": 3, "is_polar": false, "nearest_neighbours_Å": {"Hf–V": 2.71, "Hf–Bi": 3.05}, "neighbours": {"Hf": "2 V at 2.71 Å (60° apart), 4 Bi (1 at 3.05, 1 at 3.14 and 2 at 3.34 Å) and 7 Hf at 3.26 to 3.49 Å", "V": "8 Hf at 2.71 Å and 2 V at 2.73 Å", "Bi": "8 Hf (2 at 3.05, 2 at 3.14 and 4 at 3.34 Å)"}, "lowest_mixture_of_other_formulas": [{"formula": "Hf2Bi", "space_group": "C2/m", "share_of_atoms": 0.857, "formation_energy_eV_per_atom": -0.212, "structure_is_from": "the Materials Project"}, {"formula": "V", "share_of_atoms": 0.143}], "energy_above_that_mixture_meV_per_atom": -86}, "notes_on_the_results": {"notes": ["The values with spin–orbit coupling rest on a further run, with no atom moved. All the others leave it out. In our tests on six compounds, our DFT code and VASP differed by 0.01 eV per atom on average in the coupling's effect on the formation energy. The coupling's change in the states at the Fermi level is only rough, above all near a band's edge, since its tetrahedra aren't corrected for the bands' curvature.", "The relaxed crystal is itself among the listed phases, one built by analogy with a form of Ti₄CrBi₂.", "No lower state came from starting with parallel or opposed spins."]}, "run_times": {"relaxation_and_ground_state": ["The learned potential PET-OMat, first guess at the structure, which DFT may not use (14 atoms): 6 s on 4 vCPUs (AMD EPYC).", "Our DFT code, r²SCAN single point, 6 runs (14 atoms): from 26 s (160 k-points, light settings) to 76 s (160 k-points, spin-polarised, light settings) on 4 vCPUs (Intel Xeon), summing to 5.1 min.", "Our DFT code, r²SCAN single point, 5 runs (spin-polarised, light settings): from 12 s (14 atoms, 160 k-points) to 33 s (28 atoms, 80 k-points) on 16 vCPUs, summing to 1.9 min.", "Our DFT code, r²SCAN relaxation (14 atoms, 160 k-points, 5 steps): 21 s on 16 vCPUs (Intel Xeon).", "Our DFT code, r²SCAN single point with band energies (14 atoms, 160 k-points, bands at 82 k-points): 14 s on 16 vCPUs (AMD EPYC).", "Our DFT code, r²SCAN single point with density of states (14 atoms, 81 k-points, 648-point k-mesh for the density of states): 12 s on 16 vCPUs (Intel Xeon).", "Our DFT code, r²SCAN+SOC single point with density of states (14 atoms, 81 k-points, 648-point k-mesh for the density of states): 40 s on 16 vCPUs (AMD EPYC).", "Together these used 74 vCPU-minutes."]}}